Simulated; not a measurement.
{"formula": "C20H26N4NiO8", "space_group": "P-1", "property": "spin–orbit splittings at the band edges", "method": {"name": "r²SCAN with spin–orbit coupling", "program": "dft", "known_error": "In our tests on 11 semiconductors with no atom heavier than tellurium, r²SCAN's split-off energies were typically 5% under the measured ones (in Carrier and Wei, arXiv:cond-mat/0403409), while its gaps are usually too narrow, and its spin splittings have had only one test against measurement (Sakano et al., arXiv:1205.3005)."}, "notes": ["The bands, and so the gap, were made self-consistent with spin–orbit coupling, with no atom moved.", "The crystal has an inversion, which with time reversal keeps every level twofold, so no band's spins are split.", "Coordinates of k are in the reciprocal axes of the conventional cell."], "caution": "The crystal's structure or ground state is in some doubt; see the notes after the results.", "structure": {"cell": {"a": 6.253, "b": 6.863, "c": 12.391, "alpha": 91.02, "beta": 100.32, "gamma": 98.42}, "sites": [["N", "2i", 0.041, 0.7661, 0.471], ["N", "2i", 0.1989, 0.2126, 0.9709], ["H", "2i", 0.0083, 0.284, 0.6983], ["H", "2i", 0.073, 0.6963, 0.6317], ["H", "2i", 0.0589, 0.3665, 0.0516], ["H", "2i", 0.1115, 0.0738, 0.6564], ["H", "2i", 0.2143, 0.0909, 0.277], ["H", "2i", 0.2385, 0.547, 0.8207], ["H", "2i", 0.2529, 0.3131, 0.6411], ["H", "2i", 0.3501, 0.755, 0.4296], ["H", "2i", 0.2992, 0.9943, 0.4658], ["H", "2i", 0.3499, 0.416, 0.3412], ["H", "2i", 0.315, 0.7984, 0.1883], ["H", "2i", 0.3534, 0.8218, 0.5687], ["H", "2i", 0.4698, 0.3513, 0.9178], ["Ni", "1a", 0, 0, 0], ["C", "2i", 0.0481, 0.3029, 0.4447], ["C", "2i", 0.0915, 0.2258, 0.6372], ["C", "2i", 0.2743, 0.8385, 0.4844], ["C", "2i", 0.2815, 0.8526, 0.871], ["C", "2i", 0.3362, 0.69, 0.818], ["C", "2i", 0.3624, 0.2121, 0.9199], ["C", "2i", 0.3569, 0.1043, 0.238], ["C", "2i", 0.409, 0.0409, 0.8678], ["C", "2i", 0.4114, 0.9431, 0.187], ["C", "2i", 0.4846, 0.2902, 0.2353], ["O", "2i", 0.1131, 0.8247, 0.9218], ["O", "2i", 0.1845, 0.3975, 0.0128], ["O", "2i", 0.2471, 0.3606, 0.4494], ["O", "2i", 0.4389, 0.453, 0.2832]], "relaxed_in": "r²SCAN+rVV10", "starting_structure": "a measured one from the Crystallography Open Database"}, "values": {"r²SCAN_gap_without_the_coupling_eV": 1.78, "r²SCAN_gap_with_the_coupling_eV": 1.78, "valence_top_at": "zone-boundary point k = (0, 0.5, −0.5)", "conduction_bottom_at": "Γ", "valence_spin_splitting_meV": 0, "valence_spin_splitting_coefficient_α_eV_Å": 0, "conduction_spin_splitting_meV": 0, "conduction_spin_splitting_coefficient_α_eV_Å": 0}, "ground_state": {"method": "r²SCAN+rVV10", "program": "dft", "energy_above_hull_meV_per_atom": 228, "magnetic_order": "none"}, "notes_on_the_results": {"notes": ["Without the coupling, neither edge is a threefold level that lies clear of the other bands, so no split-off energy is given.", "The remaining notes are on the crystal's structure and ground state.", "The crystal's relaxation moved far from the starting structure.", "Its volume ends 9% smaller than in the measured structure from which it began. The calculation leaves out thermal and zero-point expansion.", "In our tests on crystals of molecules, so narrow a gap in r²SCAN+rVV10 was typically 40 to 50% narrower than HSE06's."]}, "run_times": {"this_property": ["r²SCAN single point, 2 runs (59 atoms): 11 s (24 k-points) and 35 s (80 k-points) on 16 vCPUs (Intel Xeon).", "r²SCAN single point with band energies, 2 runs (59 atoms, 24 k-points): 28 s (bands at 52 k-points) and 44 s (bands at 103 k-points) on 16 vCPUs (Intel Xeon).", "r²SCAN+SOC single point with band energies (59 atoms, 24 k-points, with a search for the band edges over many further k-points): 59 s on 16 vCPUs (Intel Xeon).", "Together these used 47 vCPU-minutes."]}}